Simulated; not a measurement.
{"formula": "PSe", "space_group": "P2_1/c", "property": "infrared spectrum", "method": {"name": "r²SCAN+rVV10, from the harmonic vibrations at Γ and the Born charges, with the response to a field in r²SCAN", "program": "dft", "known_error": "In our tests of r²SCAN on 200 measured infrared and Raman lines of 41 crystals, half of the frequencies were within 1.6% and nine in ten within 7%, soft ones worst, but no intensity was compared with a measurement."}, "notes": ["By symmetry, the optical modes are 24Ag + 24Bg, seen in Raman spectra alone; and 23Au + 22Bu, seen in infrared spectra alone.", "Only a few kinds of bond are examined in naming a mode's motion, so it may also stretch others.", "The lines are at their harmonic, transverse frequencies. Stability away from Γ wasn't calculated. Intensities are areas, averaged over directions and for a mole of the formula as it's written. A relative one has the largest as 100, and is null where symmetry forbids the line. Brackets give the direction of the field that is absorbed. Only the main shares of the kinetic energy are given.", "The remaining notes are on the crystal's structure and ground state.", "The gap in r²SCAN+rVV10 is typically 20 to 30% too narrow, by our tests."], "caution": "The crystal's structure or ground state is in some doubt; see the notes after the results.", "structure": {"cell": {"a": 11.145, "b": 7.328, "c": 11.443, "beta": 115.52}, "sites": [["P", "4e", 0.17, 0.1941, 0.2413], ["P", "4e", 0.1747, 0.6295, 0.3061], ["P", "4e", 0.2648, 0.0062, 0.1565], ["P", "4e", 0.3271, 0.6922, 0.9467], ["Se", "4e", 0.1059, 0.7141, 0.6149], ["Se", "4e", 0.1945, 0.0521, 0.428], ["Se", "4e", 0.3274, 0.0801, 0.8069], ["Se", "4e", 0.4393, 0.6078, 0.8308]], "relaxed_in": "r²SCAN+rVV10", "starting_structure": "a calculated one from the Materials Project"}, "values": {"infrared_active_lines": 45, "strongest_line_cm-1": 322, "its_intensity_km_per_mol": 56.7, "total_intensity_km_per_mol": 178, "highest_polar_longitudinal_frequency_cm-1": 446, "lines": [{"frequency_cm-1": 23, "symmetry": "Bg", "relative_intensity": null, "raman_active": true, "kinetic_energy": "Se 75%, P 25%"}, {"frequency_cm-1": 32, "symmetry": "Au (∥ b)", "relative_intensity": 0, "raman_active": false, "kinetic_energy": "Se 75%, P 25%"}, {"frequency_cm-1": 32, "symmetry": "Bg", "relative_intensity": null, "raman_active": true, "kinetic_energy": "Se 74%, P 26%"}, {"frequency_cm-1": 33, "symmetry": "Ag", "relative_intensity": null, "raman_active": true, "kinetic_energy": "Se 76%, P 24%"}, {"frequency_cm-1": 36, "symmetry": "Bu (⊥ b)", "relative_intensity": 0, "raman_active": false, "kinetic_energy": "Se 73%, P 27%"}, {"frequency_cm-1": 38, "symmetry": "Ag", "relative_intensity": null, "raman_active": true, "kinetic_energy": "Se 72%, P 28%"}, {"frequency_cm-1": 43, "symmetry": "Bg", "relative_intensity": null, "raman_active": true, "kinetic_energy": "Se 76%, P 24%"}, {"frequency_cm-1": 43, "symmetry": "Ag", "relative_intensity": null, "raman_active": true, "kinetic_energy": "Se 76%, P 24%"}, {"frequency_cm-1": 47, "symmetry": "Bu (⊥ b)", "relative_intensity": 0, "raman_active": false, "kinetic_energy": "Se 76%, P 24%"}, {"frequency_cm-1": 48, "symmetry": "Au (∥ b)", "relative_intensity": 0, "raman_active": false, "kinetic_energy": "Se 84%, P 16%"}, {"frequency_cm-1": 52, "symmetry": "Au (∥ b)", "relative_intensity": 0, "raman_active": false, "kinetic_energy": "Se 73%, P 27%"}, {"frequency_cm-1": 54, "symmetry": "Bg", "relative_intensity": null, "raman_active": true, "kinetic_energy": "Se 74%, P 26%"}, {"frequency_cm-1": 54, "symmetry": "Ag", "relative_intensity": null, "raman_active": true, "kinetic_energy": "Se 85%"}, {"frequency_cm-1": 55, "symmetry": "Bu (⊥ b)", "relative_intensity": 0, "raman_active": false, "kinetic_energy": "Se 86%"}, {"frequency_cm-1": 60, "symmetry": "Au (∥ b)", "relative_intensity": 0, "raman_active": false, "kinetic_energy": "Se 73%, P 27%"}, {"frequency_cm-1": 65, "symmetry": "Ag", "relative_intensity": null, "raman_active": true, "kinetic_energy": "Se 73%, P 27%"}, {"frequency_cm-1": 65, "symmetry": "Bg", "relative_intensity": null, "raman_active": true, "kinetic_energy": "Se 80%, P 20%"}, {"frequency_cm-1": 77, "symmetry": "Bg", "relative_intensity": null, "raman_active": true, "kinetic_energy": "Se 79%, P 21%"}, {"frequency_cm-1": 78, "symmetry": "Au (∥ b)", "relative_intensity": 0, "raman_active": false, "kinetic_energy": "Se 78%, P 22%"}, {"frequency_cm-1": 81, "symmetry": "Bu (⊥ b)", "relative_intensity": 0, "raman_active": false, "kinetic_energy": "Se 76%, P 24%"}, {"frequency_cm-1": 81, "symmetry": "Ag", "relative_intensity": null, "raman_active": true, "kinetic_energy": "Se 73%, P 27%"}, {"frequency_cm-1": 90, "symmetry": "Au (∥ b)", "relative_intensity": 0, "raman_active": false, "kinetic_energy": "Se 95%"}, {"frequency_cm-1": 94, "symmetry": "Bu (⊥ b)", "relative_intensity": 0, "raman_active": false, "kinetic_energy": "Se 92%"}, {"frequency_cm-1": 95, "symmetry": "Ag", "relative_intensity": null, "raman_active": true, "kinetic_energy": "Se 91%"}, {"frequency_cm-1": 97, "symmetry": "Bg", "relative_intensity": null, "raman_active": true, "kinetic_energy": "Se 93%"}, {"frequency_cm-1": 104, "symmetry": "Ag", "relative_intensity": null, "raman_active": true, "kinetic_energy": "Se 89%"}, {"frequency_cm-1": 105, "symmetry": "Bu (⊥ b)", "relative_intensity": 0, "raman_active": false, "kinetic_energy": "Se 87%"}, {"frequency_cm-1": 107, "symmetry": "Bg", "relative_intensity": null, "raman_active": true, "kinetic_energy": "Se 88%"}, {"frequency_cm-1": 108, "symmetry": "Au (∥ b)", "relative_intensity": 0, "raman_active": false, "kinetic_energy": "Se 87%"}, {"frequency_cm-1": 111, "symmetry": "Bu (⊥ b)", "relative_intensity": 0, "raman_active": false, "kinetic_energy": "Se 70%, P 30%"}, {"frequency_cm-1": 112, "symmetry": "Ag", "relative_intensity": null, "raman_active": true, "kinetic_energy": "Se 69%, P 31%"}, {"frequency_cm-1": 112, "symmetry": "Au (∥ b)", "relative_intensity": 0, "raman_active": false, "kinetic_energy": "Se 68%, P 32%"}, {"frequency_cm-1": 114, "symmetry": "Bg", "relative_intensity": null, "raman_active": true, "kinetic_energy": "Se 67%, P 33%"}, {"frequency_cm-1": 135, "symmetry": "Ag", "relative_intensity": null, "raman_active": true, "kinetic_energy": "Se 81%, P 19%"}, {"frequency_cm-1": 136, "symmetry": "Au (∥ b)", "relative_intensity": 6, "raman_active": false, "kinetic_energy": "Se 81%, P 19%"}, {"frequency_cm-1": 136, "symmetry": "Bg", "relative_intensity": null, "raman_active": true, "kinetic_energy": "Se 80%, P 20%"}, {"frequency_cm-1": 138, "symmetry": "Bu (⊥ b)", "relative_intensity": 1, "raman_active": false, "kinetic_energy": "Se 81%, P 19%"}, {"frequency_cm-1": 164, "symmetry": "Ag", "relative_intensity": null, "raman_active": true, "kinetic_energy": "Se 84%, P 16%"}, {"frequency_cm-1": 165, "symmetry": "Au (∥ b)", "relative_intensity": 0, "raman_active": false, "kinetic_energy": "Se 86%"}, {"frequency_cm-1": 167, "symmetry": "Bg", "relative_intensity": null, "raman_active": true, "kinetic_energy": "Se 86%"}, {"frequency_cm-1": 169, "symmetry": "Bu (⊥ b)", "relative_intensity": 0, "raman_active": false, "kinetic_energy": "Se 87%"}, {"frequency_cm-1": 186, "symmetry": "Bu (⊥ b)", "relative_intensity": 0, "raman_active": false, "kinetic_energy": "Se 82%, P 18%"}, {"frequency_cm-1": 187, "symmetry": "Au (∥ b)", "relative_intensity": 0, "raman_active": false, "kinetic_energy": "Se 85%, P 15%"}, {"frequency_cm-1": 188, "symmetry": "Bg", "relative_intensity": null, "raman_active": true, "kinetic_energy": "Se 84%, P 16%"}, {"frequency_cm-1": 188, "symmetry": "Ag", "relative_intensity": null, "raman_active": true, "kinetic_energy": "Se 84%, P 16%"}, {"frequency_cm-1": 231, "symmetry": "Ag", "relative_intensity": null, "raman_active": true, "kinetic_energy": "P 54%, Se 46%"}, {"frequency_cm-1": 233, "symmetry": "Au (∥ b)", "relative_intensity": 10, "raman_active": false, "kinetic_energy": "P 55%, Se 45%"}, {"frequency_cm-1": 234, "symmetry": "Bg", "relative_intensity": null, "raman_active": true, "kinetic_energy": "P 59%, Se 41%"}, {"frequency_cm-1": 235, "symmetry": "Bu (⊥ b)", "relative_intensity": 2, "raman_active": false, "kinetic_energy": "P 54%, Se 46%"}, {"frequency_cm-1": 239, "symmetry": "Ag", "relative_intensity": null, "raman_active": true, "kinetic_energy": "P 62%, Se 38%"}, {"frequency_cm-1": 239, "symmetry": "Bg", "relative_intensity": null, "raman_active": true, "kinetic_energy": "P 56%, Se 44%"}, {"frequency_cm-1": 241, "symmetry": "Bu (⊥ b)", "relative_intensity": 0, "raman_active": false, "kinetic_energy": "P 59%, Se 41%"}, {"frequency_cm-1": 241, "symmetry": "Au (∥ b)", "relative_intensity": 0, "raman_active": false, "kinetic_energy": "P 61%, Se 39%"}, {"frequency_cm-1": 295, "symmetry": "Au (∥ b)", "relative_intensity": 54, "raman_active": false, "kinetic_energy": "P 66%, Se 34%", "motion": "stretches P–Se"}, {"frequency_cm-1": 296, "symmetry": "Ag", "relative_intensity": null, "raman_active": true, "kinetic_energy": "P 67%, Se 33%", "motion": "stretches P–Se"}, {"frequency_cm-1": 297, "symmetry": "Bu (⊥ b)", "relative_intensity": 6, "raman_active": false, "kinetic_energy": "P 67%, Se 33%", "motion": "stretches P–Se"}, {"frequency_cm-1": 298, "symmetry": "Bg", "relative_intensity": null, "raman_active": true, "kinetic_energy": "P 66%, Se 34%", "motion": "stretches P–Se"}, {"frequency_cm-1": 309, "symmetry": "Bu (⊥ b)", "relative_intensity": 3, "raman_active": false, "kinetic_energy": "P 72%, Se 28%", "motion": "stretches P–Se"}, {"frequency_cm-1": 311, "symmetry": "Bg", "relative_intensity": null, "raman_active": true, "kinetic_energy": "P 72%, Se 28%", "motion": "stretches P–Se"}, {"frequency_cm-1": 311, "symmetry": "Ag", "relative_intensity": null, "raman_active": true, "kinetic_energy": "P 73%, Se 27%", "motion": "stretches P–Se"}, {"frequency_cm-1": 312, "symmetry": "Au (∥ b)", "relative_intensity": 37, "raman_active": false, "kinetic_energy": "P 73%, Se 27%", "motion": "stretches P–Se"}, {"frequency_cm-1": 313, "symmetry": "Au (∥ b)", "relative_intensity": 46, "raman_active": false, "kinetic_energy": "P 82%, Se 18%", "motion": "stretches P–Se"}, {"frequency_cm-1": 314, "symmetry": "Ag", "relative_intensity": null, "raman_active": true, "kinetic_energy": "P 80%, Se 20%", "motion": "stretches P–Se"}, {"frequency_cm-1": 317, "symmetry": "Bu (⊥ b)", "relative_intensity": 0, "raman_active": false, "kinetic_energy": "P 83%, Se 17%", "motion": "stretches P–Se"}, {"frequency_cm-1": 318, "symmetry": "Bg", "relative_intensity": null, "raman_active": true, "kinetic_energy": "P 83%, Se 17%", "motion": "stretches P–Se"}, {"frequency_cm-1": 322, "symmetry": "Au (∥ b)", "relative_intensity": 100, "raman_active": false, "kinetic_energy": "P 75%, Se 25%", "motion": "stretches P–Se"}, {"frequency_cm-1": 322, "symmetry": "Ag", "relative_intensity": null, "raman_active": true, "kinetic_energy": "P 75%, Se 25%", "motion": "stretches P–Se"}, {"frequency_cm-1": 323, "symmetry": "Bg", "relative_intensity": null, "raman_active": true, "kinetic_energy": "P 77%, Se 23%", "motion": "stretches P–Se"}, {"frequency_cm-1": 325, "symmetry": "Bu (⊥ b)", "relative_intensity": 0, "raman_active": false, "kinetic_energy": "P 77%, Se 23%", "motion": "stretches P–Se"}, {"frequency_cm-1": 351, "symmetry": "Ag", "relative_intensity": null, "raman_active": true, "kinetic_energy": "P 90%", "motion": "stretches P–Se"}, {"frequency_cm-1": 353, "symmetry": "Bu (⊥ b)", "relative_intensity": 1, "raman_active": false, "kinetic_energy": "P 90%", "motion": "stretches P–Se"}, {"frequency_cm-1": 353, "symmetry": "Au (∥ b)", "relative_intensity": 1, "raman_active": false, "kinetic_energy": "P 90%", "motion": "stretches P–Se"}, {"frequency_cm-1": 353, "symmetry": "Bg", "relative_intensity": null, "raman_active": true, "kinetic_energy": "P 90%", "motion": "stretches P–Se"}, {"frequency_cm-1": 362, "symmetry": "Bu (⊥ b)", "relative_intensity": 7, "raman_active": false, "kinetic_energy": "P 89%", "motion": "stretches P–Se"}, {"frequency_cm-1": 363, "symmetry": "Ag", "relative_intensity": null, "raman_active": true, "kinetic_energy": "P 89%", "motion": "stretches P–Se"}, {"frequency_cm-1": 364, "symmetry": "Au (∥ b)", "relative_intensity": 6, "raman_active": false, "kinetic_energy": "P 89%", "motion": "stretches P–Se"}, {"frequency_cm-1": 365, "symmetry": "Bg", "relative_intensity": null, "raman_active": true, "kinetic_energy": "P 90%", "motion": "stretches P–Se"}, {"frequency_cm-1": 373, "symmetry": "Bu (⊥ b)", "relative_intensity": 6, "raman_active": false, "kinetic_energy": "P 79%, Se 21%", "motion": "stretches P–Se"}, {"frequency_cm-1": 374, "symmetry": "Bg", "relative_intensity": null, "raman_active": true, "kinetic_energy": "P 80%, Se 20%", "motion": "stretches P–Se"}, {"frequency_cm-1": 376, "symmetry": "Ag", "relative_intensity": null, "raman_active": true, "kinetic_energy": "P 80%, Se 20%", "motion": "stretches P–Se"}, {"frequency_cm-1": 377, "symmetry": "Au (∥ b)", "relative_intensity": 3, "raman_active": false, "kinetic_energy": "P 81%, Se 19%", "motion": "stretches P–Se"}, {"frequency_cm-1": 387, "symmetry": "Ag", "relative_intensity": null, "raman_active": true, "kinetic_energy": "P 85%", "motion": "stretches P–Se"}, {"frequency_cm-1": 388, "symmetry": "Bg", "relative_intensity": null, "raman_active": true, "kinetic_energy": "P 85%, Se 15%", "motion": "stretches P–Se"}, {"frequency_cm-1": 388, "symmetry": "Au (∥ b)", "relative_intensity": 0, "raman_active": false, "kinetic_energy": "P 86%", "motion": "stretches P–Se"}, {"frequency_cm-1": 389, "symmetry": "Bu (⊥ b)", "relative_intensity": 8, "raman_active": false, "kinetic_energy": "P 87%", "motion": "stretches P–Se"}, {"frequency_cm-1": 429, "symmetry": "Bg", "relative_intensity": null, "raman_active": true, "kinetic_energy": "P 98%", "motion": "stretches P–P"}, {"frequency_cm-1": 429, "symmetry": "Au (∥ b)", "relative_intensity": 8, "raman_active": false, "kinetic_energy": "P 98%", "motion": "stretches P–P"}, {"frequency_cm-1": 430, "symmetry": "Bu (⊥ b)", "relative_intensity": 1, "raman_active": false, "kinetic_energy": "P 98%", "motion": "stretches P–P"}, {"frequency_cm-1": 430, "symmetry": "Ag", "relative_intensity": null, "raman_active": true, "kinetic_energy": "P 98%", "motion": "stretches P–P"}, {"frequency_cm-1": 446, "symmetry": "Au (∥ b)", "relative_intensity": 0, "raman_active": false, "kinetic_energy": "P 99%", "motion": "stretches P–P"}, {"frequency_cm-1": 446, "symmetry": "Bu (⊥ b)", "relative_intensity": 1, "raman_active": false, "kinetic_energy": "P 99%", "motion": "stretches P–P"}, {"frequency_cm-1": 447, "symmetry": "Ag", "relative_intensity": null, "raman_active": true, "kinetic_energy": "P 99%", "motion": "stretches P–P"}, {"frequency_cm-1": 447, "symmetry": "Bg", "relative_intensity": null, "raman_active": true, "kinetic_energy": "P 99%", "motion": "stretches P–P"}]}, "ground_state": {"method": "r²SCAN+rVV10", "program": "dft", "energy_above_hull_meV_per_atom": 0, "magnetic_order": "none"}, "notes_on_the_results": {"notes": ["The Born charges, as means over directions and each element's atoms, are 0.80 for P and −0.80 for Se. A line's dipole needn't follow from the mean Born charges, since their principal values run from −0.13 to 2.64 for P and from −2.13 to −0.15 for Se.", "The remaining notes are on the crystal's structure and ground state.", "Learned potentials relaxed some other structures of this formula and put them higher, and DFT didn't calculate them, so one may still be lower."]}, "run_times": {"this_property": ["r²SCAN+rVV10 finite-difference Γ-point phonons with their ground state (32 atoms, 24 k-points): 16 min on 16 vCPUs (Intel Xeon 6975P-C).", "r²SCAN DFPT permittivity and Born charges with their ground state (32 atoms, 24 k-points, further k-points of its own for the field's response): 85 s on 16 vCPUs (AMD EPYC).", "Together these used 4.7 vCPU-hours."]}}